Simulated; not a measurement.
{"formula": "YBi2InO6", "space_group": "P2_1/c", "property": "elastic stiffness", "method": {"name": "r²SCAN, from the stresses under strains of about 1% with the atoms relaxed, at 0 K", "program": "dft", "known_error": "In our tests of r²SCAN on semiconductors and insulators without moments, the bulk modulus was typically 6% from the measured one (167 crystals), and the shear modulus 4%, mostly too high (57)."}, "notes": ["The constants are the independent ones, in Voigt's notation, with x along a and y in the plane of a and b.", "The first three moduli are a polycrystal's, as Hill's means of Reuss's and Voigt's bounds, and they give the sound speeds and the Debye temperature. The hydrostatic bulk modulus is a single crystal's, in the limit of zero pressure. The minimum conductivity is Cahill's estimate of what vibrations alone would carry in the same solid fully disordered, at high temperature, and isn't the crystal's.", "An elastically stable crystal can still have unstable vibrations.", "The values leave out spin–orbit coupling.", "The remaining notes are on the crystal's structure and ground state.", "With spin–orbit coupling a gap in r²SCAN is usually too narrow, so it needn't be nearer the real one than the gap without."], "values": {"bulk_modulus_GPa": 135, "shear_modulus_GPa": 59.1, "young_modulus_GPa": 155, "poisson_ratio": 0.31, "elastically_stable": true, "elastic_constants_GPa": {"C11": 214, "C12": 95.6, "C13": 102, "C22": 226, "C23": 93.4, "C33": 193, "C44": 61.6, "C55": 71.9, "C66": 51.6, "C15": -2.1, "C25": -5.7, "C35": 8.3, "C46": -3.8}, "density_g_per_cm3": 8.29, "hydrostatic_bulk_modulus_GPa": 135, "bulk_modulus_bounds_GPa": [135, 135], "shear_modulus_bounds_GPa": [58.3, 59.9], "universal_anisotropy_index": 0.13, "bulk_over_shear_modulus": 2.28, "young_moduli_along_x_y_z_GPa": [148, 167, 131], "linear_compressibilities_along_x_y_z_per_TPa": [2.29, 2.26, 2.87], "longitudinal_sound_speed_km_per_s": 5.08, "transverse_sound_speed_km_per_s": 2.67, "mean_sound_speed_km_per_s": 2.99, "debye_temperature_K": 366, "minimum_lattice_thermal_conductivity_W_per_m_K": 0.98}, "structure": {"cell": {"a": 5.666, "b": 6.14, "c": 10.007, "beta": 124.36}, "sites": [["Y", "2a", 0, 0, 0], ["Bi", "4e", 0.2351, 0.0351, 0.7475], ["In", "2d", 0.5, 0, 0.5], ["O", "4e", 0.1117, 0.1774, 0.4399], ["O", "4e", 0.2729, 0.6872, 0.4354], ["O", "4e", 0.3957, 0.0491, 0.2554]], "relaxed_in": "r²SCAN", "starting_structure": "a calculated one from the Alexandria database"}, "ground_state": {"method": "r²SCAN", "program": "dft", "energy_above_hull_meV_per_atom": 57, "magnetic_order": "none"}, "notes_on_the_results": {"notes": ["The remaining notes are on the crystal's structure and ground state.", "Without spin–orbit coupling, a wide gap in r²SCAN of an oxide of Bi is typically within about 10% of the measured edge of absorption."]}, "run_times": {"this_property": ["r²SCAN relaxation in a fixed cell for the elastic constants, 9 runs (20 atoms, 72 k-points): from 13 s (3 steps) to 26 s (6 steps) on 16 vCPUs (AMD EPYC), summing to 2.9 min."]}}